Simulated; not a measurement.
{"formula": "GdRu2", "space_group": "P6_3/mmc", "property": "relaxed structure and ground state", "method": {"name": "r²SCAN", "program": "VASP 6.6.1", "in_general": "The crystal is relaxed with density functional theory in VASP, a plane-wave PAW code, using r²SCAN, a meta-GGA functional, with spin. DFT starts from a learned potential's guess (PET-MAD or PET-OMat) where that lies near the starting structure, and from the starting structure too where the guess goes far. A few collinear magnetic orders are tried wherever a moment survives, and the relaxation keeps the starting symmetry unless such an order lowers it. All this is at 0 K, for perfectly ordered crystals, without zero-point energy, spin–orbit coupling, a Hubbard U or long-range dispersion forces. VASP gives the energies, forces and stresses, and our own optimiser moves the atoms and the cell, with the stress corrected for the finite cutoff."}, "values": {"volume_Å3_per_atom": 17.9, "density_g_per_cm3": 11.11, "formation_energy_eV_per_atom": -0.256, "cohesive_energy_eV_per_atom": 5.79, "band_gap_eV": 0.0, "magnetic_order": "ferrimagnetic", "net_spin_moment_μB_per_formula_unit": 6.24, "largest_atomic_spin_moment_μB": 7.17}, "structure": {"cell": {"a": 5.26, "c": 8.964}, "sites": [["Gd", "4f", "1/3", "2/3", 0.0663], ["Ru", "2a", 0, 0, 0], ["Ru", "6h", 0.8302, 0.6604, 0.25]], "relaxed_in": "r²SCAN", "starting_structure": "a calculated one from the Open Quantum Materials Database", "before_relaxation": {"space_group": "P6_3/mmc", "cell": {"a": 5.271, "c": 8.945}, "sites": [["Gd", "4f", "1/3", "2/3", 0.0667], ["Ru", "2a", 0, 0, 0], ["Ru", "6h", 0.8298, 0.6596, 0.25]]}}, "notes_on_the_results": {"notes": ["Relaxed GdRu₂: space group P6_3/mmc, 12 atoms in the primitive cell, 17.90 Å³ per atom, 11.11 g/cm³", "Neighbours: Gd has 12 Ru (3 at 3.09, 6 at 3.10 and 3 at 3.20 Å) and 4 Gd (3 at 3.26 and 1 at 3.29 Å). Ru1 has 6 Ru at 2.72 Å and 6 Gd at 3.09 Å [icosahedron]. Ru2 has 6 Ru (2 at 2.58, 2 at 2.68 and 2 at 2.72 Å) and 6 Gd (4 at 3.10 and 2 at 3.20 Å) [icosahedron].", "Formation energy: −0.256 eV per atom, from ferromagnetic hcp Gd (space group P6_3/mmc) and hcp Ru (space group P6_3/mmc).", "Cohesive energy: 5.79 eV per atom, from free atoms. The elements' own are Gd 4.02, Ru 6.29. These all leave out spin–orbit coupling, which usually lowers a free atom's energy more than a bound one's, and so would probably lower the crystal's cohesive energy.", "Magnetism: ferrimagnetic, with a net moment of 6.24 μB per formula unit (μ₀M = 1.353 T). Spins are parallel out to 2.68 Å, and opposed in all of the Gd–Ru2 pairs at 3.10 Å and in all at 3.20 Å. That leaves out the Ru atoms with smaller moments. The moments within atomic spheres, whose radii are about 0.4 of each atom's shortest bond and so grow with it, are Gd 7.17, Ru1 −0.34, Ru2 −0.67 μB.", "This is the lowest state found from 45 collinear starts. On the structure relaxed from parallel spins, rougher runs with fewer k-points give the states these energies in meV per magnetic atom, by the share of pairs that are opposed: this order (none of Ru1–Ru2 at 2.72 Å, none of Ru1–Ru1 at 4.46 Å, none of Ru2–Ru2 at 4.72 Å, none of Gd–Gd at 3.27 Å and all of Gd–Ru1 at 3.10 Å), 0; all of Ru2–Ru2 at 4.72 Å and 3/4 of Gd–Gd at 3.27 Å (0.6 μB on only 3/4 of the Ru), +6.3; half of Ru1–Ru2 at 2.72 Å, all of Ru2–Ru2 at 4.72 Å, half of Gd–Gd at 3.27 Å and all of Gd–Ru1 at 3.10 Å (0.2 to 0.6 μB on only 7/8 of the Ru), +10.8. Some spins of a parallel start turned over by themselves, so there is no relaxed parallel state to compare with. The list leaves out further states, from +11.1 up. The atoms that count as magnetic here are all of the Gd and 3/4 of the Ru.", "Band gap (r²SCAN): none, so it is a metal. The density of states at the Fermi level, averaged over about 0.1 eV, is 0.97 per eV per atom. Its spin polarisation is 3%, in favour of the majority spin."]}, "run_times": {"this_calculation": ["VASP, r²SCAN single point, 27 runs (12 atoms, spin-polarised, light settings): from 9.3 min (32 k-points) to 73 min (144 k-points) on 4 vCPUs, summing to 14 h.", "VASP, r²SCAN single point, 21 runs (12 atoms, spin-polarised): from 7.5 min to 30 min (both of those: 144 k-points, light settings) on 16 vCPUs, summing to 4.5 h.", "The learned potential PET-OMat, finite-difference Hessian to precondition DFT's relaxation, 4 runs (12 atoms): 9 to 19 s each on 4 vCPUs (AMD EPYC), summing to 50 s.", "VASP, r²SCAN relaxation, 4 runs (12 atoms, spin-polarised): from 17 min (144 k-points, 3 steps) to 27 min (320 k-points, 3 steps) on 16 vCPUs, summing to 83 min.", "VASP, r²SCAN single point with band energies (12 atoms, 320 k-points, bands at 64 k-points, spin-polarised): 22 min on 16 vCPUs (AMD EPYC).", "Together these used 156 vCPU-hours."]}}